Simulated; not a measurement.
{"series": "ZnO with n Na on cation sites and n B on cation sites, in a cell of 48 formula units, stress-free", "what_changes": "the number n", "about": "These values are gathered from the members' own records, and the series may have further members that aren't given here. A pair of members is compared in the methods that have both. The methods disagree on it if two put it in opposite orders, each by more than any stated margin, and it's otherwise too close to tell if one is within that margin. Signs are counted likewise. A percentage is null where the mean size is within the margin. Agreement between methods doesn't show that they're right.", "quantities": [{"quantity": "the rock salt phase's energy over the wurtzite phase's, in meV per formula unit", "methods_and_checks": ["DFT, from structures that the learned potential PET-MAD proposed. Each semilocal functional has its own relaxations, and any other method is a single point on those of r²SCAN+rVV10. Rock salt's cations are always quasi-random. The nearest checks against measurements follow, for r²SCAN+rVV10. The dopant's share past which rock salt is lower than wurtzite, against where it first appears in films: 33% off on 4 values (mark 25%). This missed our marks. It's 49% against 35 to 40% in AlScN, 37% against 58% in ZnMgO, and 19% against 30% in AlCrN."], "members": [{"member": "n = 0 (Zn48O48)", "r²SCAN+rVV10": 151.7, "r²SCAN": 205.9, "PBEsol": 224.2, "LDA": 216.7, "HSE06": 263.4, "RPA@r²SCAN": 161.8}, {"member": "n = 2 (Zn44Na2B2O48)", "r²SCAN+rVV10": 149.0, "r²SCAN": 193.2, "PBEsol": 213.7, "LDA": 210.9, "HSE06": 244.1}, {"member": "n = 4 (Zn40Na4B4O48)", "r²SCAN+rVV10": 112.0, "r²SCAN": 152.5, "PBEsol": 167.1, "LDA": 159.9, "HSE06": 201.7}, {"member": "n = 8 (Zn32Na8B8O48)", "note": "No value, as the rock salt phase distorted past our own limit of 0.40 Å rms."}, {"member": "n = 12 (Zn24Na12B12O48)", "note": "No value, as the rock salt phase distorted past our own limit of 0.40 Å rms."}], "agreement": {"margin": 2.0, "all methods": {"on_each_member's_sign": {"agree": 3, "disagree": 0}, "on_each_pair's_order": {"agree": 3, "disagree": 0}}, "r²SCAN against r²SCAN+rVV10": {"on_each_member's_sign": {"agree": 3, "disagree": 0}, "on_each_pair's_order": {"agree": 3, "disagree": 0}, "mean_difference": 46.3, "mean_absolute_difference_as_percent_of_the_mean_size": 33.7, "mean_absolute_difference_in_changes_between_members_as_percent_of_their_mean_size": 34.5}, "PBEsol against r²SCAN+rVV10": {"on_each_member's_sign": {"agree": 3, "disagree": 0}, "on_each_pair's_order": {"agree": 3, "disagree": 0}, "mean_difference": 64.1, "mean_absolute_difference_as_percent_of_the_mean_size": 46.6, "mean_absolute_difference_in_changes_between_members_as_percent_of_their_mean_size": 43.8}, "LDA against r²SCAN+rVV10": {"on_each_member's_sign": {"agree": 3, "disagree": 0}, "on_each_pair's_order": {"agree": 3, "disagree": 0}, "mean_difference": 58.3, "mean_absolute_difference_as_percent_of_the_mean_size": 42.4, "mean_absolute_difference_in_changes_between_members_as_percent_of_their_mean_size": 43.1}, "HSE06 against r²SCAN+rVV10": {"on_each_member's_sign": {"agree": 3, "disagree": 0}, "on_each_pair's_order": {"agree": 3, "disagree": 0}, "mean_difference": 98.8, "mean_absolute_difference_as_percent_of_the_mean_size": 71.8, "mean_absolute_difference_in_changes_between_members_as_percent_of_their_mean_size": 55.4}}}, {"quantity": "the wurtzite phase's gap, in eV", "methods_and_checks": ["DFT, from structures that the learned potential PET-MAD proposed. Each semilocal functional has its own relaxations, and any other method is a single point on those of r²SCAN+rVV10. The gap counts a defect's level. The nearest checks against measurements follow. The HSE06 gap, against AlScN, AlBN, AlYN and ZnMgO films: 12% off on 13 values (mark 10%); the changes are 39% off; 7 of 8 go the right way. This missed our marks."], "members": [{"member": "n = 0 (Zn48O48)", "r²SCAN+rVV10": 1.21, "r²SCAN": 1.26, "PBEsol": 0.72, "LDA": 0.81, "HSE06": 2.57, "G₀W₀@r²SCAN": 3.09}, {"member": "n = 2 (Zn44Na2B2O48)", "r²SCAN+rVV10": 1.23, "r²SCAN": 1.28, "PBEsol": 0.77, "LDA": 0.85, "HSE06": 2.56}, {"member": "n = 4 (Zn40Na4B4O48)", "r²SCAN+rVV10": 1.27, "r²SCAN": 1.31, "PBEsol": 0.82, "LDA": 0.89, "HSE06": 2.57}, {"member": "n = 8 (Zn32Na8B8O48)", "r²SCAN+rVV10": 1.27, "r²SCAN": 1.29, "PBEsol": 0.82, "LDA": 0.92, "HSE06": 2.48}, {"member": "n = 12 (Zn24Na12B12O48)", "note": "The wurtzite phase isn't kept in r²SCAN and PBEsol.", "r²SCAN+rVV10": 1.93, "LDA": 1.57, "HSE06": 3.21}], "agreement": {"margin": 0.03, "all methods": {"on_each_member's_sign": {"agree": 5, "disagree": 0}, "on_each_pair's_order": {"agree": 4, "disagree": 2, "too_close_to_tell": 4}}, "LDA against r²SCAN+rVV10": {"on_each_member's_sign": {"agree": 5, "disagree": 0}, "on_each_pair's_order": {"agree": 8, "disagree": 0, "too_close_to_tell": 2}, "mean_difference": -0.374, "mean_absolute_difference_as_percent_of_the_mean_size": 27.1, "mean_absolute_difference_in_changes_between_members_as_percent_of_their_mean_size": 8.1}, "HSE06 against r²SCAN+rVV10": {"on_each_member's_sign": {"agree": 5, "disagree": 0}, "on_each_pair's_order": {"agree": 4, "disagree": 2, "too_close_to_tell": 4}, "mean_difference": 1.3, "mean_absolute_difference_as_percent_of_the_mean_size": 93.8, "mean_absolute_difference_in_changes_between_members_as_percent_of_their_mean_size": 23.6}, "r²SCAN against r²SCAN+rVV10": {"on_each_member's_sign": {"agree": 4, "disagree": 0}, "on_each_pair's_order": {"agree": 1, "disagree": 0, "too_close_to_tell": 5}, "mean_difference": 0.04, "mean_absolute_difference_as_percent_of_the_mean_size": 3.2, "mean_absolute_difference_in_changes_between_members_as_percent_of_their_mean_size": 45.5}, "PBEsol against r²SCAN+rVV10": {"on_each_member's_sign": {"agree": 4, "disagree": 0}, "on_each_pair's_order": {"agree": 4, "disagree": 0, "too_close_to_tell": 2}, "mean_difference": -0.463, "mean_absolute_difference_as_percent_of_the_mean_size": 37.1, "mean_absolute_difference_in_changes_between_members_as_percent_of_their_mean_size": 59.1}}}, {"quantity": "the barrier to uniform reversal by the layered hexagonal structure, in meV per formula unit", "methods_and_checks": ["DFT, from structures that the learned potential PET-MAD proposed. Each semilocal functional has its own relaxations, and any other method is a single point on those of r²SCAN+rVV10. A barrier is its top over the starting state, so it leaves out the larger climb from any lower structure on the way. Barriers have no measured values. The nearest checks against measurements follow, for r²SCAN+rVV10. The steepest slope of a uniform reversal's energy against its polarisation, in stress-free cells, against alloy films' coercive fields: 4.0 times as large on 9 values (mark 50%). This missed our marks. In clamped AlScN it's 6 times. Films switch by nuclei and moving walls. That slope's relative changes, against those of coercive fields: the changes are 39% off; 12 of 14 go the right way. This met our marks."], "members": [{"member": "n = 0 (Zn48O48)", "r²SCAN+rVV10": 107.6, "r²SCAN": 118.8, "PBEsol": 121.7, "LDA": 124.4, "HSE06": 131.2, "RPA@r²SCAN": 106.7}, {"member": "n = 2 (Zn44Na2B2O48)", "r²SCAN+rVV10": 125.4, "r²SCAN": 132.1, "PBEsol": 137.8, "LDA": 143.7, "HSE06": 143.0}, {"member": "n = 4 (Zn40Na4B4O48)", "r²SCAN+rVV10": 155.7, "r²SCAN": 166.5, "PBEsol": 163.5, "LDA": 161.6, "HSE06": 182.2}, {"member": "n = 8 (Zn32Na8B8O48)", "note": "Its own record lists a doubt. In PBEsol the band by the layered hexagonal structure settled on another way than in r²SCAN+rVV10, so its top (141.2 meV per formula unit) isn't counted as this route's barrier. In LDA the band by the layered hexagonal structure settled on another way than in r²SCAN+rVV10, so its top (148.5 meV per formula unit) isn't counted as this route's barrier.", "r²SCAN+rVV10": 147.3, "r²SCAN": 149.5, "HSE06": 157.2}, {"member": "n = 12 (Zn24Na12B12O48)", "note": "No value, as the reversed state had 2 of its 24 columns turn back."}], "agreement": {"margin": 2.0, "all methods": {"on_each_member's_sign": {"agree": 4, "disagree": 0}, "on_each_pair's_order": {"agree": 6, "disagree": 0}}, "r²SCAN against r²SCAN+rVV10": {"on_each_member's_sign": {"agree": 4, "disagree": 0}, "on_each_pair's_order": {"agree": 6, "disagree": 0}, "mean_difference": 7.72, "mean_absolute_difference_as_percent_of_the_mean_size": 5.8, "mean_absolute_difference_in_changes_between_members_as_percent_of_their_mean_size": 18.7}, "HSE06 against r²SCAN+rVV10": {"on_each_member's_sign": {"agree": 4, "disagree": 0}, "on_each_pair's_order": {"agree": 6, "disagree": 0}, "mean_difference": 19.4, "mean_absolute_difference_as_percent_of_the_mean_size": 14.5, "mean_absolute_difference_in_changes_between_members_as_percent_of_their_mean_size": 33.6}, "PBEsol against r²SCAN+rVV10": {"on_each_member's_sign": {"agree": 3, "disagree": 0}, "on_each_pair's_order": {"agree": 3, "disagree": 0}, "mean_difference": 11.4, "mean_absolute_difference_as_percent_of_the_mean_size": 8.8, "mean_absolute_difference_in_changes_between_members_as_percent_of_their_mean_size": 13.1}, "LDA against r²SCAN+rVV10": {"on_each_member's_sign": {"agree": 3, "disagree": 0}, "on_each_pair's_order": {"agree": 3, "disagree": 0}, "mean_difference": 13.7, "mean_absolute_difference_as_percent_of_the_mean_size": 10.5, "mean_absolute_difference_in_changes_between_members_as_percent_of_their_mean_size": 25.8}}}, {"quantity": "the barrier on the lowest free path found, in meV per formula unit", "methods_and_checks": ["DFT, from structures that the learned potential PET-MAD proposed. Each semilocal functional has its own relaxations, and any other method is a single point on those of r²SCAN+rVV10. A barrier is its top over the starting state, so it leaves out the larger climb from any lower structure on the way. On a free path the rows of atoms needn't reverse in step, so its barrier depends on the cell's size. The main method is r²SCAN+rVV10. The other methods have only the saddle that is highest in the main one. Barriers have no measured values. The nearest checks against measurements follow, for r²SCAN+rVV10. The steepest slope of a uniform reversal's energy against its polarisation, in stress-free cells, against alloy films' coercive fields: 4.0 times as large on 9 values (mark 50%). This missed our marks. In clamped AlScN it's 6 times. Films switch by nuclei and moving walls. That slope's relative changes, against those of coercive fields: the changes are 39% off; 12 of 14 go the right way. This met our marks."], "members": [{"member": "n = 0 (Zn48O48)", "r²SCAN+rVV10": 66.9, "r²SCAN": 61.9, "PBEsol": 59.8, "LDA": 67.2, "HSE06": 55.7}, {"member": "n = 2 (Zn44Na2B2O48)", "r²SCAN+rVV10": 56.6, "r²SCAN": 52.3, "PBEsol": 50.4, "LDA": 56.8, "HSE06": 47.2}, {"member": "n = 4 (Zn40Na4B4O48)", "r²SCAN+rVV10": 73.5, "r²SCAN": 67.8, "PBEsol": 66.4, "LDA": 75.1, "HSE06": 63.6}, {"member": "n = 8 (Zn32Na8B8O48)", "note": "Its own record lists a doubt. In PBEsol no saddle was found near the free path's top, so it has no value there.", "r²SCAN+rVV10": 64.2, "r²SCAN": 58.6, "LDA": 52.9, "HSE06": 54.8}, {"member": "n = 12 (Zn24Na12B12O48)", "note": "No value, for a reason that its own record gives."}], "agreement": {"margin": 2.0, "all methods": {"on_each_member's_sign": {"agree": 4, "disagree": 0}, "on_each_pair's_order": {"agree": 4, "disagree": 1, "too_close_to_tell": 1}}, "r²SCAN against r²SCAN+rVV10": {"on_each_member's_sign": {"agree": 4, "disagree": 0}, "on_each_pair's_order": {"agree": 6, "disagree": 0}, "mean_difference": -5.15, "mean_absolute_difference_as_percent_of_the_mean_size": 7.9, "mean_absolute_difference_in_changes_between_members_as_percent_of_their_mean_size": 9.0}, "LDA against r²SCAN+rVV10": {"on_each_member's_sign": {"agree": 4, "disagree": 0}, "on_each_pair's_order": {"agree": 5, "disagree": 1}, "mean_difference": -2.3, "mean_absolute_difference_as_percent_of_the_mean_size": 5.1, "mean_absolute_difference_in_changes_between_members_as_percent_of_their_mean_size": 72.7}, "HSE06 against r²SCAN+rVV10": {"on_each_member's_sign": {"agree": 4, "disagree": 0}, "on_each_pair's_order": {"agree": 5, "disagree": 0, "too_close_to_tell": 1}, "mean_difference": -9.98, "mean_absolute_difference_as_percent_of_the_mean_size": 15.3, "mean_absolute_difference_in_changes_between_members_as_percent_of_their_mean_size": 11.0}, "PBEsol against r²SCAN+rVV10": {"on_each_member's_sign": {"agree": 3, "disagree": 0}, "on_each_pair's_order": {"agree": 3, "disagree": 0}, "mean_difference": -6.8, "mean_absolute_difference_as_percent_of_the_mean_size": 10.4, "mean_absolute_difference_in_changes_between_members_as_percent_of_their_mean_size": 5.3}}}, {"quantity": "the polarisation that reverses by the layered hexagonal structure, in μC/cm²", "methods_and_checks": ["DFT, from structures that the learned potential PET-MAD proposed. Each semilocal functional has its own relaxations, and any other method is a single point on those of r²SCAN+rVV10. The nearest checks against measurements follow, for r²SCAN+rVV10. The polarisation, against the remanent one of AlScN, AlBN, AlYN, AlGdN, GaScN and ZnMgO films: 7% off on 15 values (mark 10%); the changes are 37% off; 6 of 6 go the right way. This met our marks."], "members": [{"member": "n = 0 (Zn48O48)", "r²SCAN+rVV10": 85.4, "r²SCAN": 84.9, "PBEsol": 85.6, "LDA": 88.3}, {"member": "n = 2 (Zn44Na2B2O48)", "r²SCAN+rVV10": 87.4, "r²SCAN": 86.8, "PBEsol": 87.5, "LDA": 90.1}, {"member": "n = 4 (Zn40Na4B4O48)", "r²SCAN+rVV10": 86.6, "r²SCAN": 86.0, "PBEsol": 86.7, "LDA": 89.6}, {"member": "n = 8 (Zn32Na8B8O48)", "r²SCAN+rVV10": 88.2, "r²SCAN": 87.8, "PBEsol": 88.7, "LDA": 91.3}, {"member": "n = 12 (Zn24Na12B12O48)", "note": "No value, as the reversed state had 2 of its 24 columns turn back."}], "agreement": {"margin": 0.3, "all methods": {"on_each_member's_sign": {"agree": 4, "disagree": 0}, "on_each_pair's_order": {"agree": 6, "disagree": 0}}, "r²SCAN against r²SCAN+rVV10": {"on_each_member's_sign": {"agree": 4, "disagree": 0}, "on_each_pair's_order": {"agree": 6, "disagree": 0}, "mean_difference": -0.525, "mean_absolute_difference_as_percent_of_the_mean_size": 0.6, "mean_absolute_difference_in_changes_between_members_as_percent_of_their_mean_size": 7.6}, "PBEsol against r²SCAN+rVV10": {"on_each_member's_sign": {"agree": 4, "disagree": 0}, "on_each_pair's_order": {"agree": 6, "disagree": 0}, "mean_difference": 0.225, "mean_absolute_difference_as_percent_of_the_mean_size": 0.3, "mean_absolute_difference_in_changes_between_members_as_percent_of_their_mean_size": 14.1}, "LDA against r²SCAN+rVV10": {"on_each_member's_sign": {"agree": 4, "disagree": 0}, "on_each_pair's_order": {"agree": 6, "disagree": 0}, "mean_difference": 2.92, "mean_absolute_difference_as_percent_of_the_mean_size": 3.4, "mean_absolute_difference_in_changes_between_members_as_percent_of_their_mean_size": 14.1}}}]}